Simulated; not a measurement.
{"material": "amorphous SiO₂/largely crystalline HfO₂ with an oxide layer of 50% Ga and 50% Nb", "family": "dipole layers between amorphous silica and largely crystalline hafnia", "design": {"dopant": "Ga", "codopant": "Nb", "share": 50}, "added_cations_1e14_per_cm2": {"Ga": 3.63, "Nb": 3.63}, "method": "Learned potentials made this structure. NEP89 quenched the two films, and PET-MAD relaxed them, and then, with every mass set to 25 u, melted the middle of the stack at 5000 K, held it at 3200 K for 4.5 ps, cooled it to 1400 K in 9 ps and then to 100 K, and relaxed it. r²SCAN at 500 eV (PAW, Γ point, dipole correction) then relaxed it for up to 12 steps, towards 0.12 eV/Å. Atoms tagged 0 stayed where the potentials put them, and those tagged 2 moved as one body. The undoped stacks' and crystalline oxides' values were calculated beforehand in the DFT code, with the same PAW files. A threshold shift is the vacuum step of a blank, which is the same stack with a layer of HfO₂, less this stack's.", "check_against_measurements": "This method missed its check: for six elements, differences between mean shifts were 0.32 V off, where 0.25 was allowed and predicting no change gives 0.44. That supports a large change's direction, and not its size. The other quantities are unchecked. No measured shift was compared for Ga. No measured shift was compared for Nb.", "limits": "There is no silicon channel, gate metal or fixed charge, and the layer was put at the interface by hand. The potentials have no explicit long-range electrostatics. PET-MAD's energies favour large dipoles more than r²SCAN's do, so it probably exaggerates differences between layers. The slab's free faces can set its gap. The melt's height is fixed by an assumed volume for each oxide, which the added thickness mostly repeats.", "note": "This is one small glass. Its step scatters from glass to glass by 0.6 to 1.2 V, depending on the layer, so only the mean of many is a prediction. A state's shares are as the DFT code divides it among the atoms, and another division would give other shares.", "zero_of_the_shifts": "The blank only adds HfO₂ to HfO₂, which should shift nothing, yet its vacuum step lies 0.26 ± 0.05 V from that of the stack with no layer, for an unknown cause. So the zero of these shifts is unsure by about that much, and those from the blank were mostly more negative than the measured ones. This layer's mean shift is negative from the blank and positive from the stack with no layer, so the calculation doesn't show which way it moves a threshold.", "threshold_shift_of_all_cells_V": {"mean": -0.053, "standard_error": 0.07, "cells": 127, "mean_from_the_stack_with_no_layer": 0.209}, "r2SCAN": {"vacuum_step_hafnia_less_silica_eV": -1.925, "slab_gap_eV": 3.624, "highest_filled_state_shares": {"O": 0.95, "Si": 0.02, "Hf": 0.01, "Ga": 0.02, "Nb": 0.01}, "lowest_empty_state_shares": {"O": 0.35, "Si": 0.0, "Hf": 0.06, "Ga": 0.08, "Nb": 0.5}, "threshold_shift_V": 0.332, "largest_force_left_eV_per_angstrom": 0.042, "dopants": {"Ga": {"effective_coordination_number": 4.15, "oxygen_bond_angstrom": 1.885, "share_of_its_oxygens_on_Si": 0.2, "share_of_its_oxygens_on_Hf": 0.6}, "Nb": {"effective_coordination_number": 4.38, "oxygen_bond_angstrom": 1.9, "share_of_its_oxygens_on_Si": 0.17, "share_of_its_oxygens_on_Hf": 0.61}}, "Si_O_Si_bridges": 45, "oxygens_on_one_Si": 6, "O_O_bonds": 0}, "structure_from_the_learned_potentials": {"cell_angstrom": [10.5, 10.5, 29.0], "elements": "O O O Si O O Si O O Si Si Si O O Si Si O Si O Si O Si Si Si O O Si O Si O O O Si Si O O Si O O Si O O Si O O O O O O O O O O Si O Si Si O O Si O O O O O O O O Si O O O O O O O Hf Hf Hf Hf Hf Hf O Hf O Hf O O O O Hf O Hf O O O Hf O O Hf O O O O O O Hf Hf O O O O Hf Hf O O O O O O O O O O Hf O O O O O Hf Hf Hf Hf O Hf O Hf O O O O O Hf O Ga O Ga Ga O O Nb O O O O Nb O O O Nb Ga O O Nb O O O", "tags": "100100001000001110111101111100100010100001000010111100110001100001110101211222212111111212221122221122111111212121212111212221212211222212121221111111111111111111111111", "positions_angstrom": [[1.144, 10.277, 12.943], [1.394, 6.51, 7.357], [8.62, 4.161, 5.1], [0.685, 6.549, 10.935], [8.257, 10.079, 8.64], [5.277, 7.773, 5.572], [3.845, 8.242, 6.14], [9.301, 0.424, 6.538], [4.707, 8.362, 10.035], [4.896, 7.31, 8.85], [1.675, 0.043, 8.726], [8.517, 4.153, 8.228], [9.757, 8.275, 7.271], [2.667, 0.768, 7.689], [7.343, 10.308, 10.012], [7.019, 2.505, 11.005], [5.67, 2.36, 11.917], [6.628, 7.547, 6.426], [4.534, 5.913, 9.604], [2.253, 0.903, 13.496], [4.033, 2.2, 9.862], [7.83, 8.062, 12.162], [4.367, 3.67, 6.143], [4.304, 9.884, 10.438], [7.471, 8.952, 10.874], [10.179, 5.354, 11.441], [8.592, 5.144, 11.124], [0.903, 7.726, 12.063], [2.022, 5.938, 5.975], [6.277, 7.185, 7.993], [5.719, 0.095, 9.904], [3.202, 4.806, 6.008], [3.911, 0.792, 6.678], [8.727, 9.536, 7.189], [6.506, 2.782, 9.461], [3.847, 7.892, 7.744], [0.309, 8.853, 13.087], [3.892, 2.138, 5.72], [4.679, 3.568, 7.732], [0.535, 7.675, 8.078], [0.061, 2.708, 6.269], [7.939, 3.72, 11.617], [7.195, 4.681, 5.77], [7.486, 8.92, 6.358], [1.434, 8.998, 8.322], [0.747, 5.16, 5.258], [10.241, 6.92, 17.071], [3.81, 9.864, 5.897], [0.067, 7.172, 9.558], [7.865, 1.107, 10.87], [9.174, 8.77, 12.786], [3.054, 1.727, 12.311], [7.202, 4.192, 7.308], [10.064, 4.243, 5.92], [7.927, 6.517, 11.671], [3.647, 5.683, 10.98], [5.148, 2.332, 8.661], [7.341, 6.294, 5.709], [0.371, 0.977, 8.524], [4.112, 2.6, 11.446], [2.774, 10.323, 9.98], [2.702, 7.331, 5.385], [9.688, 4.899, 7.371], [8.979, 2.593, 8.345], [5.714, 4.137, 5.292], [4.016, 6.679, 12.166], [2.096, 5.892, 10.563], [8.35, 5.045, 9.534], [9.943, 1.676, 7.393], [3.804, 4.177, 11.546], [5.21, 1.019, 7.674], [4.332, 9.84, 12.048], [9.97, 0.817, 23.9], [6.516, 4.336, 20.222], [9.939, 4.352, 20.242], [1.22, 3.21, 21.884], [2.973, 4.627, 22.365], [1.22, 1.965, 23.472], [8.226, 7.209, 23.475], [3.113, 5.578, 18.391], [6.472, 4.628, 22.365], [8.147, 2.835, 19.72], [7.89, 5.426, 14.349], [9.876, 5.626, 18.602], [1.979, 5.272, 14.226], [4.487, 9.747, 15.872], [8.293, 1.546, 17.899], [8.232, 8.459, 21.893], [6.317, 0.124, 15.581], [1.222, 5.738, 22.085], [9.973, 9.874, 22.378], [1.224, 8.459, 21.892], [1.237, 3.05, 19.688], [2.662, 7.182, 19.495], [9.976, 8.506, 23.854], [2.972, 8.508, 23.848], [8.222, 1.962, 23.47], [2.97, 3.26, 23.84], [3.001, 3.545, 16.15], [6.471, 5.41, 18.492], [9.971, 3.258, 23.845], [4.721, 0.489, 22.081], [1.138, 1.755, 18.017], [9.937, 1.864, 19.883], [8.45, 2.312, 14.858], [2.964, 9.638, 20.301], [4.532, 8.51, 19.588], [8.175, 4.147, 15.753], [4.724, 5.742, 22.077], [7.933, 6.628, 19.025], [6.469, 3.259, 23.836], [6.412, 1.817, 19.803], [2.97, 9.876, 22.374], [8.343, 8.414, 19.764], [2.977, 6.065, 23.893], [4.996, 6.646, 18.913], [8.224, 0.486, 22.086], [3.018, 4.292, 20.227], [1.22, 4.676, 18.399], [3.049, 1.772, 19.636], [2.971, 0.819, 23.896], [6.837, 5.591, 16.567], [1.219, 0.487, 22.087], [4.719, 3.216, 21.882], [6.471, 9.877, 22.374], [9.964, 9.76, 20.225], [6.473, 6.066, 23.892], [8.345, 4.209, 18.112], [8.227, 3.21, 21.884], [8.224, 5.739, 22.081], [10.042, 0.473, 18.358], [4.734, 2.826, 19.894], [4.72, 1.965, 23.466], [4.725, 7.212, 23.471], [9.972, 6.064, 23.898], [9.973, 4.625, 22.37], [8.245, 7.97, 15.376], [1.223, 7.21, 23.476], [10.254, 4.144, 15.923], [6.474, 8.508, 23.845], [2.996, 6.356, 16.664], [4.723, 8.464, 21.889], [6.469, 0.819, 23.894], [1.236, 8.522, 19.797], [6.522, 8.0, 13.209], [2.731, 0.55, 18.191], [3.234, 0.337, 14.642], [3.282, 6.479, 14.871], [4.587, 8.239, 12.811], [5.711, 8.068, 16.038], [1.239, 9.725, 18.147], [1.45, 3.776, 15.153], [4.13, 1.155, 17.06], [1.367, 2.177, 14.16], [8.915, 9.152, 18.013], [10.215, 7.181, 19.834], [6.502, 6.749, 14.98], [3.678, 8.261, 14.448], [9.49, 0.071, 16.147], [6.444, 9.154, 20.047], [9.713, 8.476, 16.171], [4.667, 2.838, 16.611], [4.736, 4.028, 18.171], [0.434, 8.475, 14.68], [7.812, 1.101, 16.059], [3.973, 9.381, 17.858], [4.996, 5.811, 14.539], [6.467, 2.863, 16.251]]}, "structure_after_r2SCAN": {"cell_angstrom": [10.5, 10.5, 29.0], "elements": "O O O Si O O Si O O Si Si Si O O Si Si O Si O Si O Si Si Si O O Si O Si O O O Si Si O O Si O O Si O O Si O O O O O O O O O O Si O Si Si O O Si O O O O O O O O Si O O O O O O O Hf Hf Hf Hf Hf Hf O Hf O Hf O O O O Hf O Hf O O O Hf O O Hf O O O O O O Hf Hf O O O O Hf Hf O O O O O O O O O O Hf O O O O O Hf Hf Hf Hf O Hf O Hf O O O O O Hf O Ga O Ga Ga O O Nb O O O O Nb O O O Nb Ga O O Nb O O O", "tags": "100100001000001110111101111100100010100001000010111100110001100001110101211222212111111212221122221122111111212121212111212221212211222212121221111111111111111111111111", "positions_angstrom": [[1.207, 10.175, 12.843], [1.394, 6.51, 7.357], [8.62, 4.161, 5.1], [0.705, 6.454, 10.865], [8.257, 10.079, 8.64], [5.277, 7.773, 5.572], [3.845, 8.242, 6.14], [9.301, 0.424, 6.538], [4.692, 8.338, 10.052], [4.896, 7.31, 8.85], [1.675, 0.043, 8.726], [8.517, 4.153, 8.228], [9.757, 8.275, 7.271], [2.667, 0.768, 7.689], [7.341, 10.279, 10.0], [7.032, 2.466, 10.996], [5.691, 2.324, 11.918], [6.628, 7.547, 6.426], [4.56, 5.9, 9.593], [2.314, 0.777, 13.437], [4.041, 2.168, 9.858], [7.881, 8.023, 12.106], [4.367, 3.67, 6.143], [4.301, 9.873, 10.429], [7.478, 8.91, 10.835], [10.219, 5.259, 11.396], [8.625, 5.086, 11.116], [0.956, 7.626, 11.975], [2.022, 5.938, 5.975], [6.277, 7.185, 7.993], [5.719, 0.06, 9.887], [3.202, 4.806, 6.008], [3.911, 0.792, 6.678], [8.727, 9.536, 7.189], [6.508, 2.76, 9.464], [3.847, 7.892, 7.744], [0.377, 8.759, 12.986], [3.892, 2.138, 5.72], [4.679, 3.568, 7.732], [0.535, 7.675, 8.078], [0.061, 2.708, 6.269], [7.968, 3.665, 11.599], [7.195, 4.681, 5.77], [7.486, 8.92, 6.358], [1.434, 8.998, 8.322], [0.747, 5.16, 5.258], [10.398, 6.677, 16.921], [3.81, 9.864, 5.897], [0.058, 7.129, 9.534], [7.864, 1.064, 10.872], [9.239, 8.734, 12.701], [3.098, 1.675, 12.299], [7.202, 4.192, 7.308], [10.064, 4.243, 5.92], [8.007, 6.482, 11.643], [3.639, 5.621, 10.927], [5.148, 2.332, 8.661], [7.341, 6.294, 5.709], [0.371, 0.977, 8.524], [4.137, 2.562, 11.437], [2.774, 10.316, 9.981], [2.702, 7.331, 5.385], [9.688, 4.899, 7.371], [8.979, 2.593, 8.345], [5.714, 4.137, 5.292], [3.926, 6.629, 12.136], [2.1, 5.784, 10.459], [8.337, 5.03, 9.535], [9.943, 1.676, 7.393], [3.833, 4.137, 11.525], [5.21, 1.019, 7.674], [4.346, 9.805, 12.04], [10.048, 0.444, 23.667], [6.597, 3.988, 20.003], [10.026, 4.019, 20.003], [1.298, 2.837, 21.651], [3.051, 4.254, 22.133], [1.298, 1.591, 23.239], [8.304, 6.836, 23.242], [3.207, 5.246, 18.136], [6.55, 4.255, 22.132], [8.215, 2.504, 19.483], [7.929, 5.163, 14.137], [9.953, 5.297, 18.362], [2.025, 5.051, 14.076], [4.586, 9.509, 15.726], [8.358, 1.244, 17.695], [8.31, 8.085, 21.66], [6.403, -0.139, 15.338], [1.3, 5.364, 21.852], [10.051, 9.5, 22.145], [1.302, 8.086, 21.659], [1.313, 2.733, 19.463], [2.736, 6.84, 19.248], [10.054, 8.132, 23.622], [3.05, 8.134, 23.615], [8.299, 1.589, 23.237], [3.048, 2.887, 23.608], [3.096, 3.308, 16.018], [6.552, 5.085, 18.284], [10.049, 2.885, 23.613], [4.799, 0.116, 21.849], [1.229, 1.448, 17.803], [10.012, 1.539, 19.661], [8.565, 2.045, 14.654], [3.024, 9.278, 20.078], [4.61, 8.16, 19.383], [8.23, 3.879, 15.526], [4.801, 5.368, 21.844], [8.009, 6.309, 18.792], [6.547, 2.886, 23.603], [6.488, 1.476, 19.602], [3.048, 9.502, 22.142], [8.422, 8.078, 19.538], [3.054, 5.692, 23.661], [5.08, 6.319, 18.7], [8.302, 0.112, 21.853], [3.104, 3.947, 19.991], [1.309, 4.358, 18.169], [3.105, 1.422, 19.473], [3.049, 0.446, 23.664], [6.891, 5.305, 16.358], [1.297, 0.114, 21.854], [4.797, 2.842, 21.649], [6.549, 9.503, 22.141], [10.048, 9.42, 19.998], [6.551, 5.692, 23.66], [8.402, 3.897, 17.893], [8.305, 2.837, 21.651], [8.302, 5.365, 21.849], [10.12, 0.17, 18.141], [4.806, 2.472, 19.655], [4.798, 1.592, 23.233], [4.802, 6.838, 23.239], [10.05, 5.69, 23.665], [10.051, 4.252, 22.137], [8.376, 7.634, 15.177], [1.301, 6.837, 23.244], [10.285, 3.987, 15.808], [6.552, 8.134, 23.613], [3.082, 6.081, 16.438], [4.8, 8.091, 21.657], [6.547, 0.445, 23.662], [1.304, 8.166, 19.559], [6.557, 7.914, 13.123], [2.809, 0.222, 18.012], [3.293, 0.186, 14.57], [3.354, 6.28, 14.636], [4.647, 8.166, 12.702], [5.83, 7.825, 15.911], [1.31, 9.407, 17.926], [1.51, 3.609, 15.081], [4.267, 0.885, 16.966], [1.39, 2.015, 14.119], [8.976, 8.856, 17.802], [10.278, 6.834, 19.63], [6.578, 6.515, 14.816], [3.756, 8.099, 14.357], [9.568, -0.206, 15.956], [6.518, 8.809, 19.843], [9.813, 8.196, 16.004], [4.752, 2.544, 16.394], [4.842, 3.714, 17.959], [0.553, 8.306, 14.545], [7.894, 0.832, 15.837], [4.048, 9.087, 17.68], [5.066, 5.62, 14.316], [6.55, 2.566, 16.027]]}, "run_times": ["melt and quench of 2 cells with the learned potential PET-MAD, 64 runs (168 atoms): 3,096 to 5,842 s each on 4 vCPUs (AMD EPYC, Intel Xeon).", "r²SCAN relaxation, 127 runs (168 atoms): 116 to 860 s each on 16 vCPUs (AMD EPYC, Intel Xeon).", "HSE06 single point, 4 runs (168 atoms): 423 to 811 s each on 16 vCPUs (AMD EPYC, Intel Xeon)."]}